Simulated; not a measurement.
{"formula": "Cs4TeO5", "space_group": "I4", "property": "effective masses", "method": {"name": "r²SCAN without spin–orbit coupling or phonons, as the bare bands' conductivity masses, averaged over each edge's carriers at 300 K", "program": "The DFT code and BoltzTraP2 26.3.1", "known_error": "We have no test on bands as narrow as its holes', whose masses depend strongly on the functional, and whose real carriers often hop as small polarons, while in our tests the electrons' masses of 12 semiconductors were 8% off HSE06's."}, "notes": ["A carrier's mass is the harmonic mean over directions.", "The distance to the next band is the least at one k-point, among the states within 0.1 eV of the edge.", "A density-of-states mass gives the effective density of states at 300 K, and can lie under the conductivity mass where a band isn't parabolic.", "Values are capped at 50 mₑ. A heavier mass is only rough, and the interpolation's noise can make it far too light.", "The remaining notes are on the crystal's structure and ground state.", "The gap in r²SCAN is typically 20 to 30% too narrow, by our tests."], "values": {"electron_mass_mₑ": 0.56, "electron_masses_by_direction_mₑ": {"in the ab plane": 0.55, "along c": 0.57}, "electron_density_of_states_mass_mₑ": 0.54, "effective_density_of_conduction_states_at_300_K_per_cm3": 9.9e+18, "conduction_bottom_at": "Γ", "distance_to_the_next_conduction_band_eV": 2.09, "hole_mass_mₑ": "over 50", "hole_masses_by_direction_mₑ": {"in the ab plane": 49, "along c": "over 50"}, "hole_density_of_states_mass_mₑ": 22, "effective_density_of_valence_states_at_300_K_per_cm3": 2.7e+21, "valence_top_at": "Γ", "distance_to_the_next_valence_band_eV": 0.49}, "structure": {"cell": {"a": 8.844, "c": 6.099}, "sites": [["Cs", "8c", 0.0978, 0.2992, 0], ["Te", "2a", 0, 0, 0.4675], ["O", "2a", 0, 0, 0.1624], ["O", "8c", 0.0703, 0.2012, 0.5273]], "relaxed_in": "r²SCAN", "starting_structure": "a calculated one from the Open Quantum Materials Database"}, "ground_state": {"method": "r²SCAN", "program": "dft", "energy_above_hull_meV_per_atom": 0, "magnetic_order": "none"}, "notes_on_the_results": {"notes": ["Holes, whose edge lies at Γ: 48.7 mₑ in the ab plane and 65 along c, with a harmonic mean of 53. Their density-of-states mass, with all bands and valleys, is 22.5 mₑ. At the edge's own wavevector, the next band lies 0.71 eV lower. Among the states within 0.1 eV of the edge, that vertical distance falls to about 0.49 eV.", "The remaining notes are on the crystal's structure and ground state.", "An estimate puts this formula's other structure higher. It rests on a stored DFT result in the DFT code's r²SCAN+rVV10, shifted by a fit to the scale of the DFT code's r²SCAN. Only the shift depends on a structure that a learned potential relaxed."]}, "run_times": {"this_property": ["r²SCAN single point with band energies, 3 runs (10 atoms, 45 k-points): from 17 s (bands at 42 k-points) to 31 s (bands at 68 k-points) on 4 vCPUs (Intel Xeon), summing to 75 s.", "r²SCAN single point with band energies, 2 runs (10 atoms, 45 k-points, bands at 320 k-points): 25 to 36 s each on 16 vCPUs (Intel Xeon).", "BoltzTraP2, band interpolation and Boltzmann transport (10 atoms, 2 bands, 142 irreducible k-points): 4 s on 4 vCPUs (AMD EPYC).", "Together these used 22 vCPU-minutes."]}}